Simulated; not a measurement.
{"formula": "VPt12In3", "space_group": "P4/mmm", "property": "a calculation that gave no result", "of": {"calculation": "a calculation of field gradients", "settings": {"element": "Pt", "spin_orbit": false}}, "method": {"name": "a calculation of field gradients, for the crystal as relaxed in r²SCAN", "program": "dft"}, "notes": ["The remaining notes are on the crystal's structure and ground state.", "r²SCAN can give a metal moments that are too large, or that the real one lacks, and can choose the wrong order."], "caution": "The crystal's structure or ground state is in some doubt; see the notes after the results.", "structure": {"cell": {"a": 3.982, "c": 15.951}, "sites": [["V", "1a", 0, 0, 0], ["Pt", "1c", 0.5, 0.5, 0], ["Pt", "1d", 0.5, 0.5, 0.5], ["Pt", "2h", 0.5, 0.5, 0.2447], ["Pt", "4i", 0, 0.5, 0.1166], ["Pt", "4i", 0, 0.5, 0.3731], ["In", "1b", 0, 0, 0.5], ["In", "2g", 0, 0, 0.2478]], "relaxed_in": "r²SCAN", "starting_structure": "a calculated one from the Alexandria database"}, "ground_state": {"method": "r²SCAN", "program": "dft", "energy_above_hull_meV_per_atom": 0, "magnetic_order": "ferromagnetic", "kind_of_order_is_decided_in_this_method": false}, "notes_on_the_results": {"notes": ["The electrons settled in another state when they were calculated again.", "The remaining notes are on the crystal's structure and ground state.", "The magnetic order is undecided, since the lowest states are too close to rank with confidence."]}, "run_times": {"this_calculation": ["r²SCAN single point with electric field gradients, 3 runs (16 atoms, 768 k-points, spin-polarised, 800 eV cutoff): 5.4 to 8.0 min each on 16 vCPUs, summing to 20 min."]}}